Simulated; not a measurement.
{"formula": "Cs4In3PuBr12", "space_group": "Im-3m", "property": "band gap", "method": {"name": "HSE06, without phonons or spin–orbit coupling", "program": "dft", "known_error": "In our tests HSE06 left no gap in two magnets that are measured to have one of about 1 eV or more."}, "notes": ["The calculation keeps the crystal's symmetry, so it could miss a gap that needs orbitals or charges to order, or atoms to pair.", "The remaining notes are on the crystal's structure and ground state.", "A partly filled 5f shell has several states in r²SCAN, and a calculation can end in one that is up to 0.1 eV per atom above the lowest, with another gap and another ranking of the magnetic orders. In our tests, r²SCAN's volumes for metals with moments on plutonium ran from 6% too small to 10% too large.", "The ground state's moments on plutonium are the spins alone, without the orbital moments that spin–orbit coupling brings. The real moments on plutonium, and their order, may be quite different, and in many such metals they vanish.", "DFT can miss strong correlation in the 5f bands of plutonium, so the real states at the Fermi level may be quite different.", "Without a U, r²SCAN+rVV10 can turn an insulating oxide or halide with moments into a metal.", "r²SCAN+rVV10 can give a metal moments that are too large, or that the real one lacks, and can choose the wrong order."], "caution": "The crystal's structure or ground state is in some doubt; see the notes after the results.", "structure": {"cell": {"a": 11.494}, "sites": [["Cs", "8c", 0.25, 0.25, 0.25], ["In", "6b", 0, 0.5, 0.5], ["Pu", "2a", 0, 0, 0], ["Br", "12d", 0.25, 0, 0.5], ["Br", "12e", 0.2456, 0, 0]], "relaxed_in": "r²SCAN+rVV10", "starting_structure": "a calculated one from the Alexandria database"}, "values": {"band_gap_eV": 0.0}, "ground_state": {"method": "r²SCAN+rVV10", "program": "dft", "energy_above_hull_meV_per_atom": 51, "band_gap_eV": 0.0, "band_gap_with_spin_orbit_eV": 0.0, "magnetic_order": "ferromagnetic"}, "notes_on_the_results": {"notes": ["Neither spin has a gap at the Fermi level in HSE06.", "The remaining notes are on the crystal's structure and ground state.", "A distortion to a lower symmetry shifts atoms by up to 0.01 Å, which is averaged out in the structure that is given.", "Spin–orbit coupling takes the ground state's density of states at the Fermi level from 0.10 to 0.07 per eV per atom."]}, "run_times": {"this_property": ["HSE06 single point with band energies, 2 runs (20 atoms, 3×3×3 k-mesh, bands at 9 k-points, spin-polarised): 10 to 11 min each on 32 vCPUs (Intel Xeon).", "PBEsol+U single point, 8 runs (20 atoms, 4 k-points, spin-polarised): 29 s to 2.6 min each on 4 vCPUs (Intel Xeon), summing to 7.2 min.", "PBEsol+U search for the lowest filling of the orbitals (20 atoms, 4 k-points, spin-polarised, light settings): 1.7 min on 4 vCPUs (Intel Xeon).", "Together these used 12 vCPU-hours."]}}